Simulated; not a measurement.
{"formula": "SrCO3", "space_group": "Pnma", "property": "relaxed structure and ground state", "method": {"name": "optB86b-vdW", "program": "VASP 6.6.1", "in_general": "The crystal is relaxed with density functional theory in VASP, a plane-wave PAW code, using optB86b-vdW, a nonlocal van der Waals functional, with spin. DFT starts from a learned potential's guess (PET-MAD or PET-OMat) where that lies near the starting structure, and from the starting structure too where the guess goes far. A few collinear magnetic orders are tried wherever a moment survives, and the relaxation keeps the starting symmetry unless such an order lowers it. All this is at 0 K, for perfectly ordered crystals, without zero-point energy, spin–orbit coupling or a Hubbard U. VASP gives the energies, forces and stresses, and our own optimiser moves the atoms and the cell, with the stress corrected for the finite cutoff."}, "values": {"volume_Å3_per_atom": 12.85, "density_g_per_cm3": 3.81, "formation_energy_eV_per_atom": -2.439, "band_gap_eV": 4.45, "least_direct_gap_eV": 4.47, "magnetic_order": "none"}, "structure": {"cell": {"a": 5.961, "b": 5.126, "c": 8.412}, "sites": [["Sr", "4c", 0.2427, 0.25, 0.0835], ["C", "4c", 0.0889, 0.25, 0.7404], ["O", "4c", 0.0999, 0.25, 0.5867], ["O", "8d", 0.0893, 0.031, 0.818]], "relaxed_in": "optB86b-vdW", "starting_structure": "a measured one from the Crystallography Open Database", "before_relaxation": {"space_group": "Pnma", "cell": {"a": 6.02, "b": 5.093, "c": 8.376}, "sites": [["Sr", "4c", 0.2417, 0.25, 0.0841], ["C", "4c", 0.08, 0.25, 0.742], ["O", "4c", 0.095, 0.25, 0.587], ["O", "8d", 0.088, 0.031, 0.819]]}}, "measured": ["Measured at an unlisted temperature: a = 6.020 Å, b = 5.093 Å and c = 8.376 Å (Pannhorst and Löhn, Zeitschrift für Kristallographie 131, 455, 1970; COD 9008198). The relaxed volume is 0.1% larger. In the measured cell, the relaxed fractional coordinates put every atom within 0.06 Å of its measured place."], "notes_on_the_results": {"notes": ["Relaxed SrCO₃: space group Pnma, 20 atoms in the primitive cell, 12.85 Å³ per atom, 3.81 g/cm³", "Neighbours: Sr has 9 O at 2.57 to 2.73 Å. C has 3 O (1 at 1.29 and 2 at 1.30 Å). O1 has 1 C at 1.29 Å and 3 Sr (1 at 2.57 and 2 at 2.73 Å). O2 has 1 C at 1.30 Å and 3 Sr (1 at 2.58, 1 at 2.64 and 1 at 2.66 Å). The shortest Sr–C distance is 3.03 Å.", "Formation energy: −2.439 eV per atom, from fcc Sr (space group Fm-3m), graphite (space group P6_3/mmc) and O₂ molecules.", "Magnetism: no moments survive from a start with parallel spins.", "Band gap (optB86b-vdW): 4.45 eV, indirect, from the zone-boundary point k = (0.5, 0, 0) to Γ. The least direct gap is 4.47 eV, at Γ. Here k is in the reciprocal axes of the conventional cell."]}, "run_times": {"this_calculation": ["VASP, optB86b-vdW single point, 2 runs (20 atoms): 78 s (24 k-points, spin-polarised, light settings) and 8.5 min (90 k-points) on 32 vCPUs.", "The learned potential PET-OMat, finite-difference Hessian to precondition DFT's relaxation (20 atoms): 16 s on 4 vCPUs (Intel Xeon).", "VASP, optB86b-vdW relaxation (20 atoms, 24 k-points, 3 steps): 2.8 min on 32 vCPUs (AMD EPYC).", "VASP, optB86b-vdW single point with band energies (20 atoms, 36 k-points, bands at 86 k-points): 2.9 min on 32 vCPUs (Intel Xeon).", "Together these used 8.3 vCPU-hours."]}}